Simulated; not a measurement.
{"formula": "Sc2Cu3Ag", "space_group": "P4mm", "property": "relaxed structure and formation energy", "method": {"name": "r²SCAN", "program": "dft", "known_error": "On alloys and other crystals with few anions or none in our tests, it missed measured formation enthalpies by 0.05 eV per atom and volumes by 1.5% on average. Its competing phases and elements may have used any of our builds. Put on one zero, their energies agreed within 0.13 meV per atom in nine of ten, but about one magnetic run in fifty ended in another state."}, "notes": ["A learned potential took the relaxation's first steps, and DFT finished it. No distortion of lower symmetry was looked for, except any that an order of spins or orbitals brings, so the crystal may be unstable against one.", "The hull is built from a list of measured and predicted phases of these elements, in the same method. Most of those were relaxed by a learned potential and then loosely by DFT, which in a few left the potential's cell as it was.", "In our tests the cohesive energies of 22 transition metals missed by 0.4 eV per atom on average, and a compound carries its elements' errors in proportion.", "The states at the Fermi level are averaged over about 0.1 eV.", "A label such as Sc1 counts that element's sites, in the structure's order.", "The formation energy is relative to hcp Sc (ferromagnetic in r²SCAN, unlike the real metal; the moments lower that metal by about 40 meV per Sc atom), fcc Cu and fcc Ag.", "Our list of phases has no other structure of this formula, so none was compared."], "structure": {"cell": {"a": 3.338, "c": 8.503}, "sites": [["Sc", "1a", 0, 0, 0], ["Sc", "1b", 0.5, 0.5, 0.4789], ["Cu", "1a", 0, 0, 0.3148], ["Cu", "1a", 0, 0, 0.6448], ["Cu", "1b", 0.5, 0.5, 0.1646], ["Ag", "1b", 0.5, 0.5, 0.8115]], "relaxed_in": "r²SCAN", "before_relaxation": {"source": "a calculated one from the Open Quantum Materials Database", "space_group": "P4mm", "cell": {"a": 3.35, "c": 8.553}, "sites": [["Sc", "1a", 0, 0, 0], ["Sc", "1b", 0.5, 0.5, 0.4788], ["Cu", "1a", 0, 0, 0.3149], ["Cu", "1a", 0, 0, 0.6452], ["Cu", "1b", 0.5, 0.5, 0.1638], ["Ag", "1b", 0.5, 0.5, 0.8128]]}}, "values": {"formation_energy_eV_per_atom": -0.237, "energy_above_hull_meV_per_atom": 19, "cohesive_energy_eV_per_atom": 4.01, "band_gap_eV": 0.0, "states_at_fermi_level_per_eV_per_atom": 0.35, "unenhanced_sommerfeld_coefficient_mJ_per_K2_per_mol_of_atoms": 0.83, "density_g_per_cm3": 6.81, "volume_Å3_per_atom": 15.79, "magnetic_order": "none", "dimensions_of_bonding": 3, "is_polar": true, "nearest_neighbours_Å": {"Sc–Cu": 2.67, "Cu–Ag": 2.75}, "neighbours": {"Sc1": "6 Cu (1 at 2.68, 4 at 2.74 and 1 at 3.02 Å), 4 Ag at 2.85 Å and 4 Sc at 3.34 Å", "Sc2": "9 Cu (1 at 2.67, 4 at 2.74 and 4 at 2.75 Å), 1 Ag at 2.83 Å and 4 Sc at 3.34 Å", "Cu1": "5 Sc (1 at 2.68 and 4 at 2.74 Å) and 5 Cu (4 at 2.68 and 1 at 2.81 Å)", "Cu2": "5 Sc (4 at 2.75 and 1 at 3.02 Å), 4 Ag at 2.75 Å and 1 Cu at 2.81 Å", "Cu3": "5 Sc (1 at 2.67 and 4 at 2.74 Å), 4 Cu at 2.68 Å and 1 Ag at 3.00 Å", "Ag": "5 Cu (4 at 2.75 and 1 at 3.00 Å) and 5 Sc (1 at 2.83 and 4 at 2.85 Å)"}, "shortest_distances_of_other_pairs_Å": {"Ag–Ag": 3.34}, "lowest_mixture_of_other_formulas": [{"formula": "ScCu2", "space_group": "I4/mmm", "share_of_atoms": 0.75, "formation_energy_eV_per_atom": -0.245, "structure_is_from": "the Materials Project"}, {"formula": "ScAg2", "space_group": "I4/mmm", "share_of_atoms": 0.25, "formation_energy_eV_per_atom": -0.292, "structure_is_from": "the Materials Project"}], "energy_above_that_mixture_meV_per_atom": 19}, "notes_on_the_results": {"notes": ["No lower state came from starting with parallel spins."]}, "run_times": {"relaxation_and_ground_state": ["The learned potential PET-MAD, first guess at the structure, which DFT may not use (6 atoms): 13 s on 4 vCPUs (AMD EPYC).", "r²SCAN single point, 5 runs (6 atoms): from 8 s (324 k-points, spin-polarised, light settings) to 12 s (968 k-points) on 4 vCPUs (AMD EPYC), summing to 49 s.", "r²SCAN relaxation (6 atoms, 384 k-points, 5 steps): 19 s on 4 vCPUs (AMD EPYC).", "r²SCAN single point with band energies (6 atoms, 432 k-points, bands at 234 k-points): 23 s on 4 vCPUs (AMD EPYC).", "Together these used 6.9 vCPU-minutes."]}}